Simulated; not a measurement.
{"formula": "Mn2ZnC", "space_group": "P6_3/mmc", "property": "optical response and colour of a metal", "method": {"name": "r²SCAN", "program": "dft", "known_error": "In our tests on 21 metals, its reflectance near 633 nm missed the measured one by 4 percentage points in the median, but by 19 to 28 in copper, TiN and AuAl₂, and in an earlier test by 38 in VN."}, "notes": ["The spectrum is that of independent particles, without local fields or spin–orbit coupling. The free electrons' damping isn't calculated, but taken as 0.1 eV. The transitions between bands are smeared by 0.1 eV, and their lifetimes, which would smooth peaks and dips, are left out.", "A reflectance is a flat surface's at normal incidence, and the colour is that of its mirror reflection in daylight. They and ε are means over polarisations. The film is free-standing and has that mean ε, and the sunlight is AM1.5G. The sphere is far smaller than the wavelength, and a value for a range is a mean over photon energy.", "These are the figures of the magnetic order that is given, and can change much with that order. The plasma energy and colour can be far off if the moments are false.", "The lowest plasmon is taken as the first energy at which ε₁ rises through zero with an ε₂ under 2, or under 5 if that zero is sharp. The strongest peak of energy loss can lie far higher. Over 8 eV ε₁ often grazes zero, so the plasmon can be many eV wide, and another zero could have counted. Its energy hasn't been tested against measurement.", "The remaining notes are on the crystal's structure and ground state.", "r²SCAN can give a metal moments that are too large, or that the real one lacks, and can choose the wrong order."], "caution": "The crystal's structure or ground state is in some doubt; see the notes after the results.", "values": {"unscreened_plasma_energy_of_free_electrons_eV": 3.35, "least_unscreened_plasma_energy_over_polarisations_eV": 2.4, "polarisation_of_plasmon_and_onset": "across c", "lowest_plasmon_eV": 13.35, "interband_onset_eV": null, "reflectance_percent": {"450 nm": 46, "550 nm": 48, "633 nm": 53, "650 nm": 53}, "permittivity_at_633_nm": {"ε1": 0.32, "ε2": 21}, "interband_ε2": {"0.5 eV": 60, "0.75 eV": 47, "1 eV": 35, "1.25 eV": 32, "1.5 eV": 23, "2 eV": 19, "3 eV": 14, "5 eV": 11}, "colour_CIELAB": {"L*": 75, "a*": 2, "b*": 2, "C*": 3}, "sunlight_absorbed_by_an_opaque_piece_percent": 45, "daylight_through_a_10_nm_film_percent": 26, "width_of_hyperbolic_range_eV": 0.0, "absorption_of_a_small_sphere_in_water_um2_per_um3": {"400 to 700 nm": 15, "700 to 1350 nm": 5.5}, "mean_interband_ε2_from_800_to_2500_nm": 38}, "structure": {"cell": {"a": 2.872, "c": 12.804}, "sites": [["Mn", "4f", "1/3", "2/3", 0.5842], ["Zn", "2c", "1/3", "2/3", 0.25], ["C", "2a", 0, 0, 0]], "relaxed_in": "r²SCAN", "starting_structure": "a calculated one, made by putting other elements into a structure from the Materials Project or the Crystallography Open Database and relaxing it with the learned potential PET-OMat"}, "ground_state": {"method": "r²SCAN", "program": "dft", "energy_above_hull_meV_per_atom": 20, "magnetic_order": "antiferromagnetic", "kind_of_order_is_decided_in_this_method": false}, "notes_on_the_results": {"notes": ["The free electrons' plasma energy is 3.35 eV (3.7 across c and 2.4 along c). The plasmon is given for light polarised across c, where the crystal conducts best. That polarisation's ε₁ first rises through zero at 0.74 eV, but with an ε₂ of 36 that is too damped to count as a plasmon. The lowest zero that is sharp, or has little loss, is the plasmon at 13.35 eV.", "Up to 8 eV, the mean ε₂ of the transitions between bands has local peaks of 61 at 0.5 eV and 15 at 4.3 eV. For light polarised across c, the ε₂ of the transitions between bands is already over 1 at 0.3 eV, the lowest energy that is looked at, so no onset is given. A clear window, in which it stays under 1 just above the plasmon, is looked for only where the plasmon lies under 5 eV.", "At 633 nm, by axis, ε is 0.66 + 25i across c and −0.36 + 11i along c. Depending on the polarisation, it reflects 57% across c and 45% along c, a contrast of 12 points.", "Between 0.5 and 5 eV, a small sphere of it in water absorbs with its most prominent peak at 3.32 eV, where its cross-section for each volume is 30 μm² per μm³ and ε is −0.21 + 9.5i for the polarisation that absorbs most. By 5 eV that cross-section has risen further, to 48. The sphere's plasmon needs ε₁ near −3.5 and a small ε₂.", "From 0.75 eV to 1.35 eV, ε₁ is negative for one polarisation and positive for another, and that is the widest of several such stretches. But to count as hyperbolic it has to be larger in size than ε₂ in both, and no such range is 0.05 eV wide. Within that stretch it comes nearest at 1.02 eV, where ε is 12 + 33i across c and −26 + 38i along c.", "The remaining notes are on the crystal's structure and ground state.", "The magnetic order is undecided, since the lowest states are too close to rank with confidence."]}, "run_times": {"this_property": ["r²SCAN single point with independent-particle optics (8 atoms, 1,156 k-points, 98 bands, k·p interpolation between the k-points, spin-polarised): 42 s on 16 vCPUs (AMD EPYC)."]}}